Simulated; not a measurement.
{"formula": "Sr2YbTaO6", "space_group": "P2_1/c", "property": "surface energy and band edges", "of": {"face": "(0 0 1)", "terminations": ["O, with 2 Sr at 0.11 Å beneath it as cut", "2 O, with YbTa at 0.33 Å beneath it as cut"]}, "method": {"name": "r²SCAN on a slab", "program": "dft", "known_error": "Magnets with a gap are untested, and on ten faces of other crystals ionisation energies were on average 0.8 eV too low in r²SCAN and 0.4 eV off in HSE06, and up to 1.7 and 1.1 too low."}, "notes": ["The slab was started in the crystal's magnetic order, and no other was tried at the face.", "Its f electrons can settle in other orbitals than the crystal's, which isn't checked directly. In our tests that moved a metal's surface energy by about 0.1 J/m², and made an oxide's far too high.", "The band edges are the crystal's own, and leave out the face's states in the gap, which either side may hold.", "The moments are sizes, for each element's outermost atoms, however deep those lie. Each is within a sphere whose radius is about 0.4 of its atom's shortest bond, so a change in that bond at the face changes the value by that alone.", "The cut breaks 17.8 Sr–O (2.54 to 2.90 Å), 3.0 Ta–O (1.99 Å) and 3.0 Yb–O (2.20 Å) bonds per nm², for the two new faces together.", "The slab's two sides differ, so its energy and stress are their means, and any pair of numbers is in the order of the terminations.", "The slab's atoms weren't shaken in DFT, so any distortion that orders the orbitals at the face may have been missed. In our tests with a U on six faces whose ions have a choice of orbitals, shaking lowered two surface energies, by 12 and 23%.", "The slab is bare and stoichiometric. A learned potential (PET-OMat) chose its cut and starting positions, from which r²SCAN relaxed it, with its middle held. A reconstruction may have been missed.", "The remaining notes are on the crystal's structure and ground state.", "r²SCAN binds trivalent Yb too weakly, by about 0.6 eV for each Yb atom beyond its usual error, and divalent YbCl₂ by 0.4, in our tests against measurement. It also puts Yb's filled 4f levels too high, which narrows the gap of a compound of divalent Yb or closes it.", "Beside the open 4f shell of trivalent Ce, Eu or Yb, the gap in r²SCAN usually opens at the 4f levels, and was 4 to 8 times too narrow in our tests on five oxides.", "With spin–orbit coupling a gap in r²SCAN is usually too narrow, so it needn't be nearer the real one than the gap without.", "r²SCAN can choose the wrong magnetic order, or give one to a crystal that really has none."], "caution": "The crystal's structure or ground state is in some doubt; see the notes after the results.", "values": {"mean_surface_energy_J_per_m2": 1.22, "ionisation_energy_eV": [3.74, 5.32], "electron_affinity_eV": [2.73, 4.31], "filled_surface_states_above_valence_top_eV": 0.21, "mean_tensile_surface_stress_averaged_over_directions_N_per_m": 1.0, "outer_atoms_move_out_from_slab_middle_A": [{"O": -0.03}, {"O": -0.11}], "moment_within_spheres_of_topmost_atoms_μB": [{"Yb": 0.92}, {"Yb": 0.91}], "their_moment_within_spheres_in_the_crystal_μB": [{"Yb": 0.94}, {"Yb": 0.94}]}, "structure": {"cell": {"a": 5.789, "b": 5.831, "c": 10.049, "beta": 125.38}, "sites": [["Sr", "4e", 0.2427, 0.0326, 0.7499], ["Yb", "2a", 0, 0, 0], ["Ta", "2d", 0.5, 0, 0.5], ["O", "4e", 0.1897, 0.2025, 0.4618], ["O", "4e", 0.258, 0.7266, 0.4575], ["O", "4e", 0.3393, 0.0215, 0.2633]], "relaxed_in": "r²SCAN", "starting_structure": "a calculated one from the Materials Project", "slab": {"atoms": 120, "thickness_A": 24.6, "surface_cell": {"a": 5.83, "b": 11.58, "gamma": 90.0}}}, "ground_state": {"method": "r²SCAN", "program": "dft", "energy_above_hull_meV_per_atom": 0, "magnetic_order": "antiferromagnetic", "kind_of_order_is_decided_in_this_method": false}, "notes_on_the_results": {"notes": ["A calculation of the band edges in HSE06 failed.", "The values leave out spin–orbit coupling, which takes the crystal's gap from 1.01 to 0.82 eV, and can move both band edges.", "The remaining notes are on the crystal's structure and ground state.", "Learned potentials relaxed some other structures of this formula and put them higher, and DFT didn't calculate them, so one may still be lower.", "The magnetic order is undecided, since the states that were compared may fill their orbitals differently.", "The ground state's band edges weren't searched for again with spin–orbit coupling, so its gap with that may be too wide."]}, "run_times": {"this_property": ["The learned potential PET-OMat, first guess at the structure, which DFT may not use (40 atoms): 13 s on 4 vCPUs (AMD EPYC).", "The learned potential PET-OMat, screening and relaxations of candidate slabs, 4 runs: from 1.7 min (at most 96 atoms, 1 face) to 12 min (at most 200 atoms, 9 faces) on 16 vCPUs (AMD EPYC), summing to 21 min.", "r²SCAN single point, 14 runs (spin-polarised): from 42 s (40 atoms, 6 k-points, cell with vacuum) to 9.2 min (120 atoms, 15 k-points, cell with vacuum) on 16 vCPUs, summing to 50 min.", "r²SCAN relaxation in a fixed cell, 6 runs (spin-polarised, cell with vacuum): from 87 s (40 atoms, 6 k-points, 8 steps) to 8.3 min (120 atoms, 6 k-points, 7 steps) on 16 vCPUs (AMD EPYC), summing to 30 min.", "r²SCAN single point with band energies, 4 runs (spin-polarised): from 38 s (40 atoms, 18 k-points, bands at 1 k-point) to 16 min (120 atoms, 15 k-points, bands at 22 k-points, cell with vacuum) on 16 vCPUs (AMD EPYC), summing to 40 min.", "HSE06 single point with band energies (40 atoms, 18 k-points, bands at 6 k-points, spin-polarised): 35 min on 32 vCPUs (Intel Xeon).", "HSE06 single point, with its SCF unconverged, 4 runs (80 atoms, spin-polarised, cell with vacuum): from 19 min (6 k-points) to 39 min (4 k-points) on 32 vCPUs (AMD EPYC), summing to 1.9 h.", "HSE06 single point, with its SCF unconverged, 2 runs (40 atoms, 6 k-points, spin-polarised, cell with vacuum): 5.8 to 10 min each on 16 vCPUs (AMD EPYC).", "Together these used 123 vCPU-hours.", "These runs were for 3 cuts of its faces together."]}}